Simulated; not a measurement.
{"formula": "Ba4PbZr3O12", "space_group": "Im-3m", "property": "effective masses", "method": {"name": "r²SCAN without spin–orbit coupling or phonons, as the bare bands' conductivity masses, averaged over each edge's carriers at 300 K", "program": "The DFT code and BoltzTraP2 26.3.1", "known_error": "In our tests against HSE06 with spin–orbit coupling, r²SCAN's mean masses were 8% off for the electrons of 12 semiconductors and 13% off for the holes of nine, which were mostly too light."}, "notes": ["The distance to the next band is the least at one k-point, among the states within 0.1 eV of the edge.", "Spin–orbit coupling on its heavy atoms can change the masses markedly.", "The calculated cell is nearly 4 copies of a smaller one. That folds the bands, so the next band can be the same one, brought from another wavevector.", "The remaining notes are on the crystal's structure and ground state.", "The gap in r²SCAN is typically 20 to 30% too narrow, by our tests."], "values": {"electron_mass_mₑ": 0.39, "electron_density_of_states_mass_mₑ": 0.39, "effective_density_of_conduction_states_at_300_K_per_cm3": 6.1e+18, "distance_to_the_next_conduction_band_eV": 1.51, "hole_mass_mₑ": 2.1, "hole_density_of_states_mass_mₑ": 6.7, "effective_density_of_valence_states_at_300_K_per_cm3": 4.4e+20, "distance_to_the_next_valence_band_eV": 0.0}, "structure": {"cell": {"a": 8.445}, "sites": [["Ba", "8c", 0.25, 0.25, 0.25], ["Pb", "2a", 0, 0, 0], ["Zr", "6b", 0, 0.5, 0.5], ["O", "12d", 0.25, 0, 0.5], ["O", "12e", 0.2546, 0, 0]], "relaxed_in": "r²SCAN", "starting_structure": "a calculated one from the Alexandria database"}, "ground_state": {"method": "r²SCAN", "program": "dft", "energy_above_hull_meV_per_atom": 1, "magnetic_order": "none"}, "notes_on_the_results": {"notes": ["Three bands meet at the valence top, to within 5 meV."]}, "run_times": {"this_property": ["r²SCAN single point with band energies (20 atoms, 32 k-points, bands at 16 k-points): 20 s on 4 vCPUs (Intel Xeon).", "r²SCAN single point with band energies, 5 runs (20 atoms, 32 k-points): from 13 s (bands at 53 k-points) to 47 s (bands at 245 k-points) on 16 vCPUs (Intel Xeon), summing to 2.5 min.", "BoltzTraP2, band interpolation and Boltzmann transport (20 atoms, 7 bands, 370 irreducible k-points): 12 s on 4 vCPUs (AMD EPYC).", "Together these used 43 vCPU-minutes."]}}